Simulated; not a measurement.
{"material": "Si₀.₅₆₂₅Ge₀.₄₃₇₅/Ge on Si₀.₂₅Ge₀.₇₅(001)", "family": "junctions of silicon, germanium and tin", "design": {"substrate": "Si0.25Ge0.75", "face": "001", "first": "Si0.5625Ge0.4375", "second": "Ge"}, "junction": "Si₀.₅₆₂₅Ge₀.₄₃₇₅/Ge on Si₀.₂₅Ge₀.₇₅(001)", "substrate": "Si0.25Ge0.75", "face": "001", "method": "VASP. Each layer is strained to the substrate's lattice and relaxed in r²SCAN+rVV10. Its band edges are HSE06's, plus the shift that spin–orbit coupling gives the valence edge in r²SCAN. A superlattice of the two, relaxed in r²SCAN, lines them up. An alloy's conduction edge is the centre of its lowest unfolded valley. Its valence edge comes from the centre of its cell's three top levels, split again by the standard three-band formula, with its parents' calculated splitting under this strain and the cell's own strength of spin–orbit coupling.", "check_against_measurements": {"summary": "Against 19 measured junctions on (001), the barrier for holes missed by 0.10 eV on average, which passed narrowly. Most were measured by only one laboratory each, 17 have pure silicon as one side, and only three differ in tin, by up to 10%. The four barriers for electrons all join silicon to alloys with at most 35% germanium, so those in germanium-rich or tin alloys are unchecked, as are junctions of germanium with its tin alloys, the (110) face and the gaps.", "properties": {"barrier for holes": {"bar": "met", "least_change_taken_as_resolved": "0.2 eV"}, "barrier for electrons": {"bar": "missed, with only four measured junctions against the six needed, though those were 0.05 eV off on average", "least_change_taken_as_resolved": "0.2 eV"}}}, "limits": "The atoms are at rest and the interfaces abrupt. Each layer is taken as coherent and uniform, whether or not it could be grown so. This method's gaps are mostly too small, by up to about 0.3 eV in cubic III–V compounds, 0.5 in cubic II–VI ones and 0.9 in ZnO, so it can close a narrow gap that is really open. Against the centre of the top levels in cells of 256 atoms, in r²SCAN without spin–orbit coupling, an alloy's valence edge was mostly within 0.04 eV, but up to 0.12 too low in alloys of very unlike anions, whose highest, partly localised level lay up to 0.18 above it. The small cell also mixes the valleys, so the conduction edge can lie 0.3 eV above the cell's lowest level, and is then uncertain by about 0.1.", "definition": "A barrier is the step in energy that a carrier meets in passing from the first layer into the second, as the mean of the superlattice's two interfaces. For electrons it is the second layer's conduction edge less the first's, and for holes the first layer's valence edge less the second's.", "barriers_eV": {"HSE06": {"electrons": 0.352, "holes": -0.374}, "HSE06 with spin–orbit coupling": {"electrons": 0.352, "holes": -0.447}}, "alignment_as_calculated": "of type II, with electrons in the first layer and holes in the second, whose edges lie 0.35 eV apart", "first_layer": {"material": "Si0.5625Ge0.4375", "cell": "one special quasirandom structure of 32 atoms", "unstrained_a_by_Vegards_law_A": 5.527, "mean_strain_in_plane_percent": 1.25, "strain_along_growth_axis_percent": -1.15, "mean_tensile_stress_in_plane_GPa": 2.2, "mean_bond_lengths_A": {"Ge–Ge": 2.449, "Si–Ge": 2.409, "Si–Si": 2.37}, "band_gap_eV": {"HSE06": 0.821, "HSE06 with spin–orbit coupling": 0.798}, "HSE06_valleys_above_conduction_edge_eV": {"Δ": [0.24, 0.24, 0.0], "X": [0.34, 0.34, 0.17], "L": [0.57, 0.57, 0.58, 0.56], "Γ": [1.6]}, "splitting_of_top_two_valence_bands_from_its_parents_under_this_strain_eV": 0.132, "small_cells_own_highest_level_above_the_valence_edge_eV": -0.005, "structure_before_relaxing": {"cell_A": [[7.914, 0.0, 0.0], [0.0, 7.914, 0.0], [0.0, 0.0, 10.926]], "symbols": ["Si", "Si", "Ge", "Si", "Si", "Si", "Ge", "Si", "Ge", "Si", "Si", "Si", "Ge", "Ge", "Si", "Ge", "Si", "Si", "Si", "Si", "Si", "Ge", "Si", "Ge", "Ge", "Ge", "Si", "Ge", "Ge", "Ge", "Si", "Ge"], "positions_A": [[0.0, 0.0, 0.683], [1.978, 0.0, 2.049], [1.978, 1.978, 3.414], [0.0, 1.978, 4.78], [0.0, 0.0, 6.146], [1.978, 0.0, 7.512], [1.978, 1.978, 8.877], [0.0, 1.978, 10.243], [0.0, 3.957, 0.683], [1.978, 3.957, 2.049], [1.978, 5.935, 3.414], [0.0, 5.935, 4.78], [0.0, 3.957, 6.146], [1.978, 3.957, 7.512], [1.978, 5.935, 8.877], [0.0, 5.935, 10.243], [3.957, 0.0, 0.683], [5.935, 0.0, 2.049], [5.935, 1.978, 3.414], [3.957, 1.978, 4.78], [3.957, 0.0, 6.146], [5.935, 0.0, 7.512], [5.935, 1.978, 8.877], [3.957, 1.978, 10.243], [3.957, 3.957, 0.683], [5.935, 3.957, 2.049], [5.935, 5.935, 3.414], [3.957, 5.935, 4.78], [3.957, 3.957, 6.146], [5.935, 3.957, 7.512], [5.935, 5.935, 8.877], [3.957, 5.935, 10.243]]}, "structure_after_relaxing": {"cell_A": [[7.914, 0.0, 0.0], [0.0, 7.914, 0.0], [0.0, 0.0, 10.927]], "symbols": ["Si", "Si", "Ge", "Si", "Si", "Si", "Ge", "Si", "Ge", "Si", "Si", "Si", "Ge", "Ge", "Si", "Ge", "Si", "Si", "Si", "Si", "Si", "Ge", "Si", "Ge", "Ge", "Ge", "Si", "Ge", "Ge", "Ge", "Si", "Ge"], "positions_A": [[-0.007, 0.02, 0.707], [1.971, -0.018, 2.027], [1.978, 1.963, 3.414], [-0.017, 1.942, 4.776], [0.022, -0.006, 6.12], [1.972, -0.016, 7.469], [1.949, 1.935, 8.879], [-0.018, 1.941, 10.261], [0.022, 3.934, 0.682], [1.97, 3.974, 2.078], [1.949, 5.95, 3.386], [0.002, 5.974, 4.747], [-0.009, 3.965, 6.092], [1.97, 3.977, 7.521], [1.978, 5.98, 8.85], [0.002, 5.973, 10.23], [3.962, -0.007, 0.733], [5.942, 0.001, 2.054], [5.936, 1.932, 3.443], [3.974, 1.94, 4.777], [3.936, 0.021, 6.146], [5.944, 0.003, 7.495], [5.965, 1.962, 8.906], [3.976, 1.943, 10.263], [3.935, 3.967, 0.711], [5.944, 3.954, 2.111], [5.964, 5.979, 3.415], [3.953, 5.972, 4.749], [3.965, 3.933, 6.122], [5.945, 3.953, 7.552], [5.936, 5.951, 8.877], [3.954, 5.975, 10.231]]}}, "second_layer": {"material": "Ge", "cell": "four atoms", "unstrained_a_by_Vegards_law_A": 5.65, "mean_strain_in_plane_percent": -0.96, "strain_along_growth_axis_percent": 0.76, "mean_tensile_stress_in_plane_GPa": -1.5, "mean_bond_lengths_A": {"Ge–Ge": 2.437}, "band_gap_eV": {"HSE06": 0.8, "HSE06 with spin–orbit coupling": 0.704}, "HSE06_valleys_above_conduction_edge_eV": {"L": [0.0, 0.0, 0.0, 0.0], "Δ": [0.13, 0.13, 0.3], "Γ": [0.17], "X": [0.34, 0.34, 0.48]}, "r2SCAN_splitting_of_top_two_valence_bands_eV": 0.078, "structure_before_relaxing": {"cell_A": [[3.957, 0.0, 0.0], [0.0, 3.957, 0.0], [0.0, 0.0, 5.701]], "symbols": ["Ge", "Ge", "Ge", "Ge"], "positions_A": [[0.0, 0.0, 0.713], [1.978, 0.0, 2.138], [1.978, 1.978, 3.563], [0.0, 1.978, 4.989]]}, "structure_after_relaxing": {"cell_A": [[3.957, 0.0, 0.0], [0.0, 3.957, 0.0], [0.0, 0.0, 5.693]], "symbols": ["Ge", "Ge", "Ge", "Ge"], "positions_A": [[0.0, -0.0, 0.712], [1.978, 0.0, 2.135], [1.978, 1.978, 3.558], [-0.0, 1.978, 4.981]]}}, "superlattice_before_relaxing": {"cell_A": [[7.914, 0.0, 0.0], [0.0, 7.914, 0.0], [0.0, 0.0, 33.468]], "symbols": ["Si", "Si", "Ge", "Si", "Si", "Si", "Ge", "Si", "Ge", "Si", "Si", "Si", "Ge", "Ge", "Si", "Ge", "Si", "Si", "Si", "Si", "Si", "Ge", "Si", "Ge", "Ge", "Ge", "Si", "Ge", "Ge", "Ge", "Si", "Ge", "Si", "Si", "Ge", "Si", "Ge", "Si", "Si", "Si", "Si", "Si", "Si", "Si", "Ge", "Ge", "Si", "Ge", "Ge", "Ge", "Ge", "Ge", "Ge", "Ge", "Ge", "Ge", "Ge", "Ge", "Ge", "Ge", "Ge", "Ge", "Ge", "Ge", "Ge", "Ge", "Ge", "Ge", "Ge", "Ge", "Ge", "Ge", "Ge", "Ge", "Ge", "Ge", "Ge", "Ge", "Ge", "Ge", "Ge", "Ge", "Ge", "Ge", "Ge", "Ge", "Ge", "Ge", "Ge", "Ge", "Ge", "Ge", "Ge", "Ge", "Ge", "Ge"], "positions_A": [[7.907, 0.02, 0.707], [1.971, 7.896, 2.027], [1.978, 1.963, 3.414], [7.897, 1.942, 4.776], [0.022, 7.908, 6.12], [1.972, 7.898, 7.469], [1.949, 1.935, 8.879], [7.896, 1.941, 10.261], [0.022, 3.934, 0.682], [1.97, 3.974, 2.078], [1.949, 5.95, 3.386], [0.002, 5.974, 4.747], [7.905, 3.965, 6.092], [1.97, 3.977, 7.521], [1.978, 5.98, 8.85], [0.002, 5.973, 10.23], [3.962, 7.906, 0.733], [5.942, 0.001, 2.054], [5.936, 1.932, 3.443], [3.974, 1.94, 4.777], [3.936, 0.021, 6.146], [5.944, 0.003, 7.495], [5.965, 1.962, 8.906], [3.976, 1.943, 10.263], [3.935, 3.967, 0.711], [5.944, 3.954, 2.111], [5.964, 5.979, 3.415], [3.953, 5.972, 4.749], [3.965, 3.933, 6.122], [5.945, 3.953, 7.552], [5.936, 5.951, 8.877], [3.954, 5.975, 10.231], [7.907, 0.02, 11.634], [1.971, 7.896, 12.953], [1.978, 1.963, 14.341], [7.897, 1.942, 15.702], [0.022, 3.934, 11.608], [1.97, 3.974, 13.005], [1.949, 5.95, 14.313], [0.002, 5.974, 15.674], [3.962, 7.906, 11.659], [5.942, 0.001, 12.981], [5.936, 1.932, 14.37], [3.974, 1.94, 15.704], [3.935, 3.967, 11.638], [5.944, 3.954, 13.037], [5.964, 5.979, 14.342], [3.953, 5.972, 15.675], [0.0, 0.0, 17.101], [1.978, 0.0, 18.525], [1.978, 1.978, 19.948], [0.0, 1.978, 21.371], [0.0, 0.0, 22.794], [1.978, 0.0, 24.217], [1.978, 1.978, 25.641], [0.0, 1.978, 27.064], [0.0, 0.0, 28.487], [1.978, 0.0, 29.91], [1.978, 1.978, 31.333], [0.0, 1.978, 32.757], [0.0, 3.957, 17.101], [1.978, 3.957, 18.525], [1.978, 5.935, 19.948], [0.0, 5.935, 21.371], [0.0, 3.957, 22.794], [1.978, 3.957, 24.217], [1.978, 5.935, 25.641], [0.0, 5.935, 27.064], [0.0, 3.957, 28.487], [1.978, 3.957, 29.91], [1.978, 5.935, 31.333], [0.0, 5.935, 32.757], [3.957, 0.0, 17.101], [5.935, 0.0, 18.525], [5.935, 1.978, 19.948], [3.957, 1.978, 21.371], [3.957, 0.0, 22.794], [5.935, 0.0, 24.217], [5.935, 1.978, 25.641], [3.957, 1.978, 27.064], [3.957, 0.0, 28.487], [5.935, 0.0, 29.91], [5.935, 1.978, 31.333], [3.957, 1.978, 32.757], [3.957, 3.957, 17.101], [5.935, 3.957, 18.525], [5.935, 5.935, 19.948], [3.957, 5.935, 21.371], [3.957, 3.957, 22.794], [5.935, 3.957, 24.217], [5.935, 5.935, 25.641], [3.957, 5.935, 27.064], [3.957, 3.957, 28.487], [5.935, 3.957, 29.91], [5.935, 5.935, 31.333], [3.957, 5.935, 32.757]]}, "superlattice_after_relaxing": {"cell_A": [[7.914, 0.0, 0.0], [0.0, 7.914, 0.0], [0.0, 0.0, 33.468]], "symbols": ["Si", "Si", "Ge", "Si", "Si", "Si", "Ge", "Si", "Ge", "Si", "Si", "Si", "Ge", "Ge", "Si", "Ge", "Si", "Si", "Si", "Si", "Si", "Ge", "Si", "Ge", "Ge", "Ge", "Si", "Ge", "Ge", "Ge", "Si", "Ge", "Si", "Si", "Ge", "Si", "Ge", "Si", "Si", "Si", "Si", "Si", "Si", "Si", "Ge", "Ge", "Si", "Ge", "Ge", "Ge", "Ge", "Ge", "Ge", "Ge", "Ge", "Ge", "Ge", "Ge", "Ge", "Ge", "Ge", "Ge", "Ge", "Ge", "Ge", "Ge", "Ge", "Ge", "Ge", "Ge", "Ge", "Ge", "Ge", "Ge", "Ge", "Ge", "Ge", "Ge", "Ge", "Ge", "Ge", "Ge", "Ge", "Ge", "Ge", "Ge", "Ge", "Ge", "Ge", "Ge", "Ge", "Ge", "Ge", "Ge", "Ge", "Ge"], "positions_A": [[7.911, 0.0, 0.705], [1.975, 7.89, 2.022], [1.979, 1.959, 3.41], [7.898, 1.938, 4.773], [0.022, 7.906, 6.118], [1.972, 7.896, 7.466], [1.948, 1.93, 8.88], [7.896, 1.937, 10.265], [0.022, 3.953, 0.699], [1.975, 3.977, 2.084], [1.954, 5.951, 3.39], [0.001, 5.975, 4.742], [7.905, 3.964, 6.088], [1.969, 3.976, 7.523], [1.978, 5.982, 8.851], [0.004, 5.978, 10.234], [3.96, 7.909, 0.714], [5.94, 0.003, 2.043], [5.937, 1.927, 3.443], [3.974, 1.936, 4.776], [3.937, 0.02, 6.148], [5.945, 0.003, 7.497], [5.966, 1.959, 8.91], [3.976, 1.939, 10.268], [3.937, 3.962, 0.71], [5.941, 3.949, 2.117], [5.96, 5.981, 3.41], [3.956, 5.973, 4.752], [3.967, 3.93, 6.123], [5.946, 3.952, 7.556], [5.936, 5.953, 8.88], [3.953, 5.979, 10.235], [7.906, 0.021, 11.646], [1.97, 7.898, 12.967], [1.978, 1.971, 14.351], [7.892, 1.97, 15.706], [0.024, 3.934, 11.605], [1.968, 3.975, 13.004], [1.945, 5.944, 14.318], [0.005, 5.946, 15.685], [3.963, 7.906, 11.673], [5.943, 0.001, 12.999], [5.936, 1.946, 14.372], [3.979, 1.97, 15.706], [3.933, 3.968, 11.637], [5.946, 3.956, 13.029], [5.967, 5.968, 14.351], [3.95, 5.947, 15.673], [0.002, -0.003, 17.077], [1.973, 0.006, 18.516], [1.972, 1.984, 19.937], [-0.001, 1.981, 21.366], [0.0, -0.001, 22.788], [1.979, 0.0, 24.215], [1.978, 1.981, 25.641], [-0.001, 1.982, 27.067], [-0.002, 0.001, 28.488], [1.98, -0.001, 29.906], [1.982, 1.964, 31.344], [0.005, 1.947, 32.77], [-0.005, 3.962, 17.056], [1.973, 3.953, 18.495], [1.978, 5.932, 19.927], [0.002, 5.934, 21.359], [-0.0, 3.959, 22.789], [1.979, 3.958, 24.213], [1.979, 5.934, 25.642], [-0.001, 5.932, 27.068], [0.0, 3.956, 28.503], [1.979, 3.958, 29.934], [1.979, 5.949, 31.348], [-0.003, 5.964, 32.774], [3.954, 0.023, 17.099], [5.94, -0.002, 18.513], [5.941, 1.981, 19.932], [3.957, 1.981, 21.356], [3.956, 0.001, 22.784], [5.934, -0.0, 24.214], [5.935, 1.981, 25.639], [3.957, 1.982, 27.067], [3.959, 0.0, 28.486], [5.934, 0.002, 29.914], [5.932, 1.97, 31.353], [3.952, 1.949, 32.784], [3.961, 3.937, 17.077], [5.94, 3.961, 18.505], [5.935, 5.934, 19.936], [3.954, 5.934, 21.358], [3.956, 3.957, 22.786], [5.934, 3.958, 24.212], [5.935, 5.934, 25.641], [3.957, 5.932, 27.068], [3.956, 3.957, 28.501], [5.934, 3.955, 29.931], [5.935, 5.943, 31.345], [3.96, 5.965, 32.774]]}, "run_times": ["r²SCAN+rVV10 relaxation of a strained layer in VASP, 2 runs (4 to 32 atoms): 183 to 968 s each on 16 vCPUs (Intel Xeon).", "r²SCAN and HSE06 levels of a strained layer in VASP, 2 runs (4 to 32 atoms): 183 to 1,232 s each on 16 vCPUs (AMD EPYC, Intel Xeon).", "r²SCAN levels of a strained layer, without and with spin–orbit coupling, in VASP, 2 runs (4 to 32 atoms): 90 to 733 s each on 16 vCPUs (AMD EPYC).", "r²SCAN relaxation of the superlattice in VASP (96 atoms): 6,301 s on 60 vCPUs (AMD EPYC)."]}